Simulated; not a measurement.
{"property": "formation energy and charge levels of a defect in a 2D semiconductor or insulator", "host": "monolayer h-BN (honeycomb)", "formula": "BN", "defect": "Nb on a site of B", "symbol": "Nb_B", "series": ["Atoms on a site of B, in monolayer h-BN, with what is put in changing", "Monolayers with Nb on the site of a cation, with the host changing"], "method": "Plane-wave PAW DFT in our DFT code, on a free-standing monolayer that repeats only in its plane, with no symmetry and no vibrations. r²SCAN+rVV10 made 69 rough relaxations in a cell of 50 sites at one k-point, from different sites, remade bonds, random moves and net spins, and from the lowest neutral shapes among 120 relaxations in the learned potential PET-MAD and in another. r²SCAN+rVV10 relaxed the lowest few at each charge in the main cell of 162 sites at Γ, and HSE06, which has no dispersion here, relaxed the lowest few of those, and each charge's shape at the next. r²SCAN+rVV10 also tried HSE06's lowest. rev-vdW-DF2 relaxed only r²SCAN+rVV10's lowest, or failing that HSE06's. Each of these three functionals has its own lattice, which is held. Forces were brought under 0.025 eV/Å. The charges from −2 to +2 were tried. The screened hybrid is a single point on HSE06's structure. It is r²SCAN with a share of exact exchange that follows the sheet's calculated screening, from 18% at short range to 100% at long range. Spin–orbit coupling is only in the values that name it, which are single points with any moment along the normal. Each listed charge's lowest state in the main cell was tested by our DFT code's search for lower electronic states. A charged cell is corrected to a lone defect by our own form of the dielectric-slab correction (after Komsa and others, Phys. Rev. X 4, 031044), with r²SCAN+rVV10's static polarisabilities and the far atoms' potentials.", "lab_check_and_known_error": "This kind missed its lab check for levels, sites and ionisation energies, and passed it for the type of doping. The levels were measured by tunnelling in Mo and W dichalcogenides on substrates, while these sheets are free, and are themselves uncertain by 0.1 to 0.35 eV. With spin–orbit shifts added, HSE06's one-electron levels missed 21 measured depths by 0.30 eV on average (14% of the gap, against a mark of 10%), mostly by being shallower, and ordered 87% of clearly different pairs rightly. Its charge transition levels missed 12 by 0.29 eV (15%), the screened hybrid's by 0.27 (14%), and both ordered only 55% rightly. HSE06 had the measured type of doping in 24 of 26 cases, and the site, shape or spin in 10 of 14, some of them measured on thicker crystals, and two hosts' ionisation energies missed by 3% on average. Before doubtful measurements were set aside those were 25 of 29, 10 of 15 and, for three hosts, 6%. No formation energy was checked against a measurement. In r²SCAN+rVV10, and mostly in Mo and W dichalcogenides, a cell about twice as large moved formation energies and levels by 0.02 eV on average (under 1% of the mean energy or gap), though a shallow carrier's can move by 0.2. In that functional VASP repeated 49 formation energies to 0.02 eV on average (0.7% of their mean size), and 99 levels to under 0.01 eV (0.3% of the gap). In 59 cases from across this kind, a search with three times the starts found an HSE06 state that was over 0.1 eV lower (4% of a typical gap) at 10 of 195 charges, by up to 0.85 eV, though at none in a Mo or W dichalcogenide.", "definitions": "A defect counts as named while its guests stay near their sites and no other atom leaves its own by most of a bond. Other defects of the same atoms, such as swaps, weren't searched in full. Charge transition levels are thermodynamic, between the lowest shapes and spins found at each charge, and include the weakly screened energy of charging a sheet in vacuum. Of the band gaps, only the screened hybrid's and G₀W₀'s have that energy too, so a level just beyond another method's edge (a negative depth) can be inside a free sheet's gap. The screened hybrid's depths can be a few tenths of an eV too large, as its gap is mostly wider than G₀W₀'s and lacks spin–orbit coupling. A substrate or a dielectric would narrow the gap, and make donors and acceptors shallower. A carrier spreads over the cell if its mean weight on the outer half of the atoms is over 60% of that on all. A charge that is only such a carrier isn't counted, and a method that doesn't hold a charge has no value for its levels. A defect that is positive at mid-gap acts as a donor, and one that is negative as an acceptor, while a neutral one may still be a deep trap. There two charges are given where a level lies within 0.1 eV, and a neutral defect's spread carrier counts as given up. The screening length is 2π times the in-plane polarisability. One-electron levels are Kohn–Sham eigenvalues above that method's valence band, aligned by the far atoms with no charge correction. They're among the ten bands on either side of the last filled one, less those that spread over the cell. Without spin or spin–orbit coupling each holds two electrons. HSE06's solid reservoirs have r²SCAN+rVV10's cells, which are scaled to its own minimum unless they hold layers, chains or molecules. In a limit that is rich in one of the host's elements, the monolayer sets the other's, and no further compound is considered. A method in which the monolayer is unstable against its elements has no such limits. Heights count from the bent sheet, and nearest atoms are in Å from the defect's middle, with z along the normal. Moments are Hirshfeld's. A small v is a vacancy.", "notes": ["The bottom of this sheet's conduction band is a weakly bound state near the vacuum level, so depths from it are less sure.", "Nb_B(+2) bends or strains the whole cell, so its energy depends on the cell's size.", "Nb_B(+1) bends or strains the whole cell, so its energy depends on the cell's size.", "Nb_B(-1) bends or strains the whole cell, so its energy depends on the cell's size.", "At the charge -2, HSE06 didn't hold a further electron at the defect."], "host_values": {"lattice_constants_Å": {"HSE06": [2.495], "r²SCAN+rVV10": [2.499], "rev-vdW-DF2": [2.509]}, "bonds_in_HSE06_Å": {"B–N": [1.44]}, "band_gap_eV": {"HSE06": 5.67, "screened hybrid": 7.72, "r²SCAN+rVV10": 5.21, "rev-vdW-DF2": 4.36, "r²SCAN+rVV10 with spin–orbit coupling": 5.21, "G₀W₀ from r²SCAN, on HSE06's structure": 7.34}, "valence_band_from_the_vacuum_eV": {"HSE06": -6.57, "screened hybrid": -7.85, "r²SCAN+rVV10": -6.04, "rev-vdW-DF2": -5.97, "r²SCAN+rVV10 with spin–orbit coupling": -6.04}, "static_screening_length_in_r²SCAN+rVV10_Å": 8.6, "formation_energy_eV_per_formula_unit": {"HSE06": -2.67, "r²SCAN+rVV10": -2.69, "rev-vdW-DF2": -2.55}}, "formation_energy_when_neutral_eV": {"caution": "Some of these results are doubtful; see the notes after them.", "from bcc Nb and α-B": {"HSE06": 5.95, "r²SCAN+rVV10": 6.05, "rev-vdW-DF2": 6.21}, "on the two limits": "They are lower bounds, since a guest's own compounds with the host's elements may form first, which can raise them by several eV.", "B-rich, with Nb from bcc Nb": {"HSE06": 5.95, "r²SCAN+rVV10": 6.05, "rev-vdW-DF2": 6.21}, "N-rich, with Nb from bcc Nb": {"HSE06": 3.28, "r²SCAN+rVV10": 3.36, "rev-vdW-DF2": 3.66}, "notes_on_the_results": {"caution": ["The defect bends or strains the whole cell, so its energies depend on the cell's size, and a substrate would change them."]}}, "charge_with_the_Fermi_level_at_mid_gap": {"HSE06": "0", "screened hybrid": "0", "r²SCAN+rVV10": "0", "rev-vdW-DF2": "0"}, "charges_stable_within_the_gap": {"HSE06": [1, 0, -1], "screened hybrid": [1, 0, -1]}, "charge_transition_levels": [{"transition": "(+2/+1)", "from_the_vacuum_eV": {"HSE06": -7.87, "screened hybrid": -8.13, "r²SCAN+rVV10": -7.71, "rev-vdW-DF2": -7.55, "r²SCAN+rVV10 with spin–orbit coupling": -7.72}, "above_the_valence_band_eV": {"HSE06": -1.3, "screened hybrid": -0.28, "r²SCAN+rVV10": -1.67, "rev-vdW-DF2": -1.58, "r²SCAN+rVV10 with spin–orbit coupling": -1.67}, "below_the_conduction_band_eV": {"HSE06": 6.97, "screened hybrid": 8.0, "r²SCAN+rVV10": 6.88, "rev-vdW-DF2": 5.94, "r²SCAN+rVV10 with spin–orbit coupling": 6.88}}, {"transition": "(+1/0)", "from_the_vacuum_eV": {"HSE06": -4.72, "screened hybrid": -4.85, "r²SCAN+rVV10": -4.62, "rev-vdW-DF2": -4.65, "r²SCAN+rVV10 with spin–orbit coupling": -4.62}, "above_the_valence_band_eV": {"HSE06": 1.85, "screened hybrid": 3.0, "r²SCAN+rVV10": 1.42, "rev-vdW-DF2": 1.32, "r²SCAN+rVV10 with spin–orbit coupling": 1.42}, "below_the_conduction_band_eV": {"HSE06": 3.82, "screened hybrid": 4.72, "r²SCAN+rVV10": 3.78, "rev-vdW-DF2": 3.04, "r²SCAN+rVV10 with spin–orbit coupling": 3.78}}, {"transition": "(0/-1)", "caution": "Some of these results are doubtful; see the notes after them.", "from_the_vacuum_eV": {"HSE06": -1.88, "screened hybrid": -1.97, "r²SCAN+rVV10": -1.88, "rev-vdW-DF2": -2.02, "r²SCAN+rVV10 with spin–orbit coupling": -1.88}, "above_the_valence_band_eV": {"HSE06": 4.69, "screened hybrid": 5.88, "r²SCAN+rVV10": 4.16, "rev-vdW-DF2": 3.95, "r²SCAN+rVV10 with spin–orbit coupling": 4.16}, "below_the_conduction_band_eV": {"HSE06": 0.98, "screened hybrid": 1.84, "r²SCAN+rVV10": 1.05, "rev-vdW-DF2": 0.41, "r²SCAN+rVV10 with spin–orbit coupling": 1.05}, "notes_on_the_results": {"caution": ["In rev-vdW-DF2 electrons reach far into the cell's vacuum, so that state may not be bound."]}}], "agreement_of_the_methods": "HSE06, r²SCAN+rVV10 and rev-vdW-DF2 agree on the sign of the formation energy from the elements, and span 0.26 eV, or 4% of the largest. HSE06, screened hybrid, r²SCAN+rVV10 and rev-vdW-DF2 agree on its charge at mid-gap. From the vacuum, the 4 functionals' (+2/+1) levels span 0.58 eV, or 10% of HSE06's gap. From the vacuum, the 4 functionals' (+1/0) levels span 0.23 eV, or 4% of HSE06's gap. From the vacuum, the 4 functionals' (0/-1) levels span 0.14 eV, or 2% of HSE06's gap.", "states": [{"charge": 2, "method": "HSE06", "net_spin_μB": 0, "structure": "One Nb lies 1.14 Å along the normal from a site of B, with 3 N at 1.84 Å and 6 B at 2.88 Å. The sheet bends by 0.9 Å across the cell.", "Bader_charges_e": ["Nb +2.31"], "one_electron_levels_in_the_gap_eV": {"HSE06": ["0.92: empty, 76% on Nb, 20% on N", "1.29 (×2): empty, 61% on Nb, 27% on N, 12% on B", "3.16 (×2): empty, 55% on Nb, 33% on N, 12% on B", "3.44: empty, 52% on Nb, 31% on N, 17% on B", "4.78: empty, 73% on B, 27% on N", "4.98 (×2): empty, 69% on B, 29% on N", "5.52: empty, 75% on B, 24% on N"], "r²SCAN+rVV10 with spin–orbit coupling": ["0.36 (×2): empty", "0.52 (×2): empty", "0.58 (×2): empty", "2.46 (×2): empty", "2.54 (×2): empty", "2.85 (×2): empty", "4.08 (×2): empty", "4.28 (×4): empty", "4.79 (×2): empty"]}, "charge_correction_eV": 3.77, "nearest_atoms": ["Nb 0.00 0.00 1.96", "N 0.00 1.61 1.06", "N -1.39 -0.80 1.06", "N 1.39 -0.80 1.06", "B -1.29 -2.25 0.70", "B 1.29 -2.25 0.70", "B -2.60 0.01 0.70", "B -1.30 2.25 0.71", "B 2.60 0.01 0.71", "B 1.31 2.25 0.71", "N 0.00 -2.89 0.65", "N -2.51 1.45 0.66", "N 2.51 1.45 0.66"]}, {"charge": 1, "method": "HSE06", "net_spin_μB": 1, "structure": "One Nb lies 1.12 Å along the normal from a site of B, with 3 N at 1.88 Å and 6 B at 2.87 Å. The sheet bends by 0.9 Å across the cell.", "largest_moments_μB": ["Nb 0.90"], "Bader_charges_e": ["Nb +2.00"], "one_electron_levels_in_the_gap_eV": {"HSE06": ["0.78: up, filled, 73% on Nb, 23% on N", "2.81 (×2): up, empty, 64% on Nb, 23% on N, 13% on B", "4.45 (×2): up, empty, 51% on Nb, 33% on N, 16% on B", "4.55: up, empty, 51% on Nb, 30% on N, 19% on B", "5.47: up, empty, 75% on B, 24% on N", "3.10 (×2): down, empty, 63% on Nb, 22% on N, 14% on B", "3.51: down, empty, 77% on Nb, 17% on N, 6% on B", "4.71 (×2): down, empty, 48% on Nb, 33% on N, 18% on B", "5.06: down, empty, 36% on Nb, 35% on N, 29% on B", "5.48: down, empty, 75% on B, 24% on N"], "r²SCAN+rVV10 with spin–orbit coupling": ["0.82: filled", "1.87: empty", "1.92: empty", "2.17: empty", "2.22: empty", "2.85: empty", "3.62: empty", "3.69: empty", "3.85: empty", "3.93: empty", "3.99: empty", "4.35: empty", "4.72 (×2): empty", "4.99 (×4): empty", "5.12 (×2): empty"]}, "charge_correction_eV": 0.93, "nearest_atoms": ["Nb 0.00 0.00 2.01", "N 1.44 -0.83 1.15", "N 0.00 1.67 1.15", "N -1.45 -0.84 1.15", "B 1.30 -2.24 0.77", "B 2.59 -0.01 0.77", "B -1.29 2.25 0.77", "B 1.29 2.25 0.77", "B -2.59 -0.01 0.77", "B -1.30 -2.24 0.77", "N 2.50 1.45 0.72", "N -2.51 1.45 0.72", "N 0.00 -2.89 0.72"]}, {"charge": 0, "method": "HSE06", "net_spin_μB": 2, "structure": "One Nb lies 1.31 Å along the normal from a site of B, with 3 N at 1.96 Å and 6 B at 2.92 (×2) and 2.93 (×4) Å. The sheet bends by 0.9 Å across the cell.", "largest_moments_μB": ["Nb 1.76"], "Bader_charges_e": ["Nb +1.62"], "one_electron_levels_in_the_gap_eV": {"HSE06": ["2.28: up, filled, 68% on Nb, 22% on N, 10% on B", "2.39: up, filled, 81% on Nb, 15% on N", "4.18: up, empty, 69% on Nb, 19% on N, 12% on B", "5.02: up, empty, 52% on Nb, 28% on N, 20% on B", "5.33: up, empty, 52% on Nb, 30% on N, 18% on B", "5.47: up, empty, 47% on Nb, 30% on N, 22% on B", "4.81: down, empty, 67% on Nb, 19% on N, 14% on B", "5.16: down, empty, 68% on Nb, 20% on N, 12% on B", "5.51: down, empty, 58% on Nb, 22% on B, 20% on N"], "r²SCAN+rVV10 with spin–orbit coupling": ["2.29: filled", "2.39: filled", "3.15: empty", "3.86: empty", "4.28: empty", "4.44: empty", "4.51: empty", "4.65: empty", "4.74: empty", "4.93: empty", "5.08: empty", "5.13: empty"]}, "nearest_atoms": ["Nb 0.00 -0.01 2.17", "N 1.41 -0.83 1.09", "N 0.00 1.70 1.21", "N -1.41 -0.83 1.09", "B -2.54 -0.01 0.73", "B 2.54 -0.01 0.73", "B -1.30 -2.21 0.73", "B 1.30 -2.21 0.73", "B 1.26 2.25 0.78", "B -1.26 2.25 0.78", "N 2.49 1.46 0.71", "N -2.49 1.46 0.71", "N 0.00 -2.89 0.68"]}, {"charge": -1, "method": "HSE06", "net_spin_μB": 3, "structure": "One Nb lies 1.47 Å along the normal from a site of B, with 3 N at 2.03 Å. The sheet bends by 1.0 Å across the cell.", "largest_moments_μB": ["Nb 2.62"], "Bader_charges_e": ["Nb +1.09"], "one_electron_levels_in_the_gap_eV": {"HSE06": ["0.15: up, filled, 84% on N, 11% on B, 5% on Nb", "0.49 (×2): up, filled, 79% on N, 14% on B, 7% on Nb", "3.77 (×2): up, filled, 74% on Nb, 18% on N, 9% on B", "4.13: up, filled, 87% on Nb, 10% on N", "0.23: down, filled, 86% on N, 11% on B", "0.61 (×2): down, filled, 82% on N, 15% on B"], "r²SCAN+rVV10 with spin–orbit coupling": ["0.15: filled", "0.22: filled", "0.50 (×2): filled", "0.60 (×2): filled", "3.78: filled", "3.83 (×2): filled", "4.92: empty"]}, "charge_correction_eV": 1.0, "nearest_atoms": ["Nb 0.00 0.00 2.38", "N 1.43 -0.82 1.18", "N 0.00 1.65 1.19", "N -1.43 -0.82 1.19", "B 1.29 -2.18 0.80", "B 2.53 -0.03 0.80", "B 1.24 2.21 0.80", "B -1.30 -2.18 0.80", "B -1.24 2.21 0.81", "B -2.54 -0.03 0.81", "N 2.50 1.44 0.74", "N 0.00 -2.89 0.74", "N -2.50 1.44 0.75"]}], "run_times": ["r²SCAN+rVV10 single point in our DFT code (50 atoms): 9 s on 4 vCPUs (AMD EPYC).", "r²SCAN+rVV10 rough relaxations of the search, up to eight in turn, in our DFT code, 15 runs (50 atoms): 74 to 6,777 s each on 4 vCPUs (AMD EPYC, Intel Xeon).", "relaxations with a learned potential, and not DFT (50 atoms): 15 s on one shared H100.", "relaxations with the learned potential PET-MAD, and not DFT (50 atoms): 188 s on 16 vCPUs (AMD EPYC).", "r²SCAN+rVV10 single point in our DFT code, 6 runs (162 atoms): 28 to 76 s each on 16 vCPUs (AMD EPYC).", "r²SCAN+rVV10 relaxation in our DFT code, 7 runs (162 atoms): 122 to 887 s each on 16 vCPUs (AMD EPYC, Intel Xeon).", "HSE06 single point in our DFT code (162 atoms): 16 s on one H200.", "HSE06 relaxation in our DFT code (162 atoms): 619 s on 16 vCPUs (Intel Xeon).", "HSE06 relaxation in our DFT code, 4 runs (162 atoms): 17 to 53 s each on one H200.", "HSE06 search for a lower electronic state in our DFT code, 4 runs (162 atoms): 31 to 61 s each on one H200.", "r²SCAN+rVV10 search for a lower electronic state in our DFT code, 4 runs (162 atoms): 146 to 342 s each on 16 vCPUs (AMD EPYC, Intel Xeon).", "screened hybrid single point in our DFT code (162 atoms): 33 s on one H200.", "screened hybrid single point with a search for a lower electronic state in our DFT code, 4 runs (162 atoms): 35 to 143 s each on one H200.", "rev-vdW-DF2 single point in our DFT code (162 atoms): 27 s on 16 vCPUs (AMD EPYC).", "rev-vdW-DF2 relaxation with a search for a lower electronic state in our DFT code, 4 runs (162 atoms): 128 to 227 s each on 16 vCPUs (AMD EPYC, Intel Xeon).", "r²SCAN+rVV10 spin–orbit single point in our DFT code (162 atoms): 14 s on one H200.", "r²SCAN+rVV10 spin–orbit single point with a search for a lower electronic state in our DFT code, 4 runs (162 atoms): 14 to 28 s each on one H200."]}